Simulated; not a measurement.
{"formula": "Sr3IO6", "space_group": "R-3", "property": "band gap", "method": {"name": "HSE06, without phonons or spin–orbit coupling, but for the values that name the coupling", "program": "dft", "known_error": "In our tests on 150 semiconductors to which it gave 1 to 4 eV, HSE06 missed the measured gap by 0.3 eV on average, and was up to about 1 eV too narrow in ionic ones."}, "notes": ["The change that spin–orbit coupling makes to the gap is from HSE06 made self-consistent with it.", "Coordinates of k are in the reciprocal axes of the conventional cell."], "structure": {"cell": {"a": 9.966, "c": 11.683}, "sites": [["Sr", "18f", 0.0397, 0.2737, 0.2093], ["I", "3a", 0, 0, 0], ["I", "3b", 0, 0, 0.5], ["O", "18f", 0.0244, 0.1645, 0.9046], ["O", "18f", 0.0275, 0.195, 0.4059]], "relaxed_in": "r²SCAN", "starting_structure": "a calculated one from the Alexandria database"}, "values": {"band_gap_eV": 1.9, "gap_type": "indirect", "valence_top_at": "zone-boundary point k = (0, 1, 0.5)", "conduction_bottom_at": "Γ", "least_direct_gap_eV": 2.41, "least_direct_gap_at": "Γ", "band_gap_with_spin_orbit_eV": 1.9, "least_direct_gap_with_spin_orbit_eV": 2.41}, "ground_state": {"method": "r²SCAN", "program": "dft", "energy_above_hull_meV_per_atom": 96, "band_gap_eV": 1.2, "band_gap_with_spin_orbit_eV": 1.2, "magnetic_order": "none"}, "run_times": {"this_property": ["HSE06 single point with band energies, 2 runs (20 atoms): 11 s (3×3×3 k-mesh, bands at 1 k-point) and 60 s (54 k-points, bands at 3 k-points) on 16 vCPUs.", "HSE06+SOC single point with band energies (20 atoms, 3×3×3 k-mesh, bands at 1 k-point): 95 s on 32 vCPUs (Intel Xeon).", "Together these used 70 vCPU-minutes."]}}